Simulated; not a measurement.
{"formula": "Zr2Ru3Sb2", "space_group": "R3m", "property": "electronic permittivity and Born charges", "method": {"name": "HSE06 perturbation theory, with the ions held, on the structure from r²SCAN", "program": "dft", "known_error": "In our tests of HSE06 on 19 crystals without moments, the electronic permittivity was typically 2% from the measured one, and at worst 35% too low."}, "notes": ["The indices and the reflectance, at normal incidence, hold well below the gap and above the vibrations, and the polarisability is by Clausius and Mossotti's relation. A single permittivity is a mean over directions, and the single index and the reflectance follow from the mean electronic permittivity. The principal indices are listed lowest first, and the birefringence is their spread.", "Tensors have x along a and y in the plane of a and b, and a Born tensor is that of the atom at its site's listed position, with a row for each direction of the field. An element's sites are numbered in the structure's order.", "The structure's stability wasn't tested in HSE06.", "The values leave out spin–orbit coupling."], "caution": "Some of these results are doubtful; see the notes after them.", "values": {"electronic_permittivity": 20.3, "refractive_index": 4.5, "principal_refractive_indices": [4.443, 4.53, 4.53], "birefringence": 0.087, "reflectance_below_the_gap": 0.405, "electronic_polarisability_Å3_per_formula_unit": 26.6, "electronic_permittivity_tensor": [[20.5, 0, 0], [0, 20.5, 0], [0, 0, 19.7]], "born_charges_e": [{"site": "Zr1", "mean": 4.31, "tensor": [[3.64, 0, 0], [0, 3.64, 0], [0, 0, 5.64]]}, {"site": "Zr2", "mean": 4.92, "tensor": [[5.64, 0, 0], [0, 5.64, 0], [0, 0, 3.47]]}, {"site": "Ru1", "mean": -6.66, "tensor": [[-6.79, 0, 0], [0, -6.79, 0], [0, 0, -6.4]]}, {"site": "Ru2", "mean": -7.38, "tensor": [[-7.38, 0, 0], [0, -7.38, 0], [0, 0, -7.39]]}, {"site": "Ru3", "mean": -3.78, "tensor": [[-4.01, 0, 0], [0, -4.01, 0], [0, 0, -3.33]]}, {"site": "Sb1", "mean": 4.95, "tensor": [[5.62, 0, 0], [0, 5.62, 0], [0, 0, 3.62]]}, {"site": "Sb2", "mean": 3.65, "tensor": [[3.28, 0, 0], [0, 3.28, 0], [0, 0, 4.39]]}]}, "structure": {"cell": {"a": 4.504, "c": 21.958}, "sites": [["Zr", "3a", 0, 0, 0], ["Zr", "3a", 0, 0, 0.4922], ["Ru", "3a", 0, 0, 0.1245], ["Ru", "3a", 0, 0, 0.6185], ["Ru", "3a", 0, 0, 0.8729], ["Sb", "3a", 0, 0, 0.2511], ["Sb", "3a", 0, 0, 0.7433]], "relaxed_in": "r²SCAN", "starting_structure": "a calculated one from the Open Quantum Materials Database"}, "ground_state": {"method": "r²SCAN", "program": "dft", "energy_above_hull_meV_per_atom": 0, "magnetic_order": "none"}, "notes_on_the_results": {"notes": ["Those differ slightly, which adds to the error of any difference between the runs, and can by itself fail a check.", "The field's first k-mesh was too coarse, so HSE06's response is from a finer one.", "Where the gap without exact exchange is narrow or closed, as it is here, HSE06's electronic permittivity can be far off.", "The remaining notes are on the crystal's structure and ground state.", "Without spin–orbit coupling, a narrow gap in r²SCAN of a compound of Sb, Te, Hg or Tl can be too wide as well as too narrow."]}, "run_times": {"this_property": ["HSE06 single point (7 atoms, 64 k-points): 15 s on 16 vCPUs (AMD EPYC).", "HSE06 DFPT permittivity and Born charges with their ground state (7 atoms, 64 k-points): 6.0 min on 16 vCPUs (AMD EPYC).", "r²SCAN DFPT permittivity and Born charges with their ground state (7 atoms, 64 k-points): 97 s on 4 vCPUs (AMD EPYC).", "r²SCAN DFPT permittivity and Born charges with their ground state (7 atoms, 196 k-points, further k-points of its own for the field's response): 26 s on 16 vCPUs (AMD EPYC).", "HSE06 DFPT permittivity and Born charges with their ground state (7 atoms, 256 k-points, further k-points of its own for the field's response): 83 s on 32 vCPUs (AMD EPYC).", "Together these used 2.6 vCPU-hours."]}}